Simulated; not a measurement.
{"formula": "Ca4BiSbO", "space_group": "I4mm", "property": "Seebeck coefficient against doping and temperature", "of": {"carriers": "holes"}, "method": {"name": "Boltzmann equation at a constant relaxation time, on r²SCAN's bands with spin–orbit coupling and without rVV10", "program": "The DFT code and BoltzTraP2 26.3.1", "known_error": "In our tests on 18 doped crystals with gaps under 1 eV in r²SCAN, it missed 76 measured coefficients by 24 μV/K in the median, and nine in ten by under 100. Our checks add no k-points between the lines that a note describes, so a value can occasionally be off by several times what they show, above all where many bands cross near an edge, as in a supercell."}, "notes": ["Each mass is that of one parabolic band with as many holes and the same conductivity or Seebeck coefficient. Those are of the holes alone, and count the undoped crystal's own among them.", "The values without an axis are for grains of all orientations side by side.", "While one sign of carrier conducts, the coefficient depends on how the relaxation time changes with energy, and not on its length. The second set of values has scattering in proportion to the density of states, which in doped crystals missed measurements by more, nearly always falling short, and sometimes had the wrong sign.", "Doping only moves the Fermi level in the static crystal's bands, which is crude at 10²¹ per cm³. Phonon drag and polarons are left out, and whether the crystal can be so doped or so heated isn't calculated.", "The remaining notes are on the crystal's structure and ground state.", "Without spin–orbit coupling, the gap in r²SCAN+rVV10 of a compound of Pb, Bi or Po can be far wider than the real one, as it is in PbTe and Bi₂Te₃.", "With spin–orbit coupling a gap in r²SCAN+rVV10 is usually too narrow, so it needn't be nearer the real one than the gap without."], "caution": "Some of these results are doubtful; see the notes after them.", "values": {"net_doping_per_cm3": [1e+18, 1e+19, 1e+20, 1e+21], "seebeck_coefficient_microvolt_per_K": {"300 K": [364, 189, 78, 19], "600 K": [491, 300, 140, 38], "900 K": [518, 365, 187, 58]}, "seebeck_coefficient_with_scattering_by_density_of_states_microvolt_per_K": {"300 K": [285, 111, 35, -4], "600 K": [397, 208, 71, -4], "900 K": [409, 273, 108, 0]}, "seebeck_coefficient_by_axis_microvolt_per_K": {"a": {"300 K": [358, 182, 76, 19], "600 K": [485, 294, 138, 39], "900 K": [510, 362, 186, 60]}, "c": {"300 K": [403, 227, 85, 17], "600 K": [520, 325, 146, 33], "900 K": [553, 377, 189, 49]}}, "conductivity_over_relaxation_time_1e18_per_ohm_m_s": {"300 K": [0.088, 0.81, 6.8, 40], "600 K": [0.073, 0.71, 6.4, 38], "900 K": [0.067, 0.63, 5.8, 36]}, "conductivity_over_relaxation_time_by_axis_1e18_per_ohm_m_s": {"a": {"300 K": [0.11, 1.0, 8.0, 48], "600 K": [0.09, 0.88, 7.5, 46], "900 K": [0.082, 0.76, 6.9, 44]}, "c": {"300 K": [0.035, 0.36, 4.3, 24], "600 K": [0.039, 0.39, 4.0, 23], "900 K": [0.039, 0.37, 3.6, 22]}}, "undoped_seebeck_coefficient_microvolt_per_K": {"600 K": -87, "900 K": -56}, "undoped_seebeck_coefficient_with_scattering_by_density_of_states_microvolt_per_K": {"600 K": -234, "900 K": -189}, "undoped_seebeck_coefficient_by_axis_microvolt_per_K": {"a": {"600 K": -135, "900 K": -98}, "c": {"600 K": 246, "900 K": 209}}, "undoped_conductivity_over_relaxation_time_1e18_per_ohm_m_s": {"600 K": 0.00079, "900 K": 0.023}, "undoped_conductivity_over_relaxation_time_by_axis_1e18_per_ohm_m_s": {"a": {"600 K": 0.001, "900 K": 0.03}, "c": {"600 K": 0.0003, "900 K": 0.0094}}, "undoped_carriers_of_each_sign_per_cm3": {"600 K": 4700000000000000.0, "900 K": 1.6e+17}, "fermi_level_below_the_valence_band_top_eV": {"300 K": [-0.04, 0.03, 0.16, 0.49], "600 K": [-0.15, -0.03, 0.14, 0.48], "900 K": [-0.29, -0.11, 0.1, 0.46]}, "conductivity_mass_in_electron_masses": {"300 K": [0.32, 0.35, 0.42, 0.71], "600 K": [0.39, 0.39, 0.44, 0.73], "900 K": [0.44, 0.45, 0.49, 0.77]}, "seebeck_mass_in_electron_masses": {"300 K": [0.36, 0.41, 0.58, 0.62], "600 K": [0.49, 0.51, 0.6, 0.64], "900 K": [0.56, 0.57, 0.61, 0.66]}, "highest_power_factor_over_relaxation_time_1e10_W_per_m_K2_s": {"300 K": 4.2, "600 K": 13, "900 K": 21}, "doping_at_that_power_factor_per_cm3": {"300 K": 7e+19, "600 K": 1e+20, "900 K": 2e+20}, "seebeck_coefficient_at_that_power_factor_microvolt_per_K": {"300 K": 90, "600 K": 124, "900 K": 143}, "with_a_coefficient_of_at_least_100_microvolt_per_K": {"highest_power_factor_over_relaxation_time_1e10_W_per_m_K2_s": {"300 K": 4.1}, "doping_at_that_power_factor_per_cm3": {"300 K": 6e+19}, "seebeck_coefficient_at_that_power_factor_microvolt_per_K": {"300 K": 102}}, "gap_of_these_bands_eV": 0.84}, "structure": {"cell": {"a": 4.687, "c": 16.396}, "sites": [["Ca", "2a", 0, 0, 0], ["Ca", "2a", 0, 0, 0.3306], ["Ca", "4b", 0, 0.5, 0.1594], ["Bi", "2a", 0, 0, 0.8015], ["Sb", "2a", 0, 0, 0.5223], ["O", "2a", 0, 0, 0.1531]], "relaxed_in": "r²SCAN+rVV10", "starting_structure": "a calculated one from the Alexandria database"}, "ground_state": {"method": "r²SCAN+rVV10", "program": "dft", "energy_above_hull_meV_per_atom": 0, "magnetic_order": "none"}, "notes_on_the_results": {"notes": ["The undoped crystal's own electrons and holes change the coefficient by 10 μV/K or more up to 10¹⁸ per cm³ at 900 K, and the second set's often at heavier doping and lower temperature too. Those values hang on the gap, and on giving electrons and holes the same relaxation time. r²SCAN usually makes a gap too narrow. HSE06 gives these bands a gap of 1.09 eV.", "The bands have a gap of 0.84 eV, against a gap of 1.23 eV without spin–orbit coupling.", "Within 0.3 eV of their top, the valence bands have maxima at Γ (one valley) and at Γ (one valley, 0.08 eV lower).", "The sums count the calculated bands' states within 1.2 eV of the band edges, with BoltzTraP2's limit on the Fermi function's argument (fd._FD_XMAX) set to 60. For the second set, our script finds the mean squared velocity at each energy in bins of 0.005 meV, on up to eight randomly shifted k-meshes.", "BoltzTraP2 interpolated the bands from 215 k-points that symmetry leaves distinct, and misses further points near the edges by about 1 meV. The crystal's lattice planes lie up to 8.2 Å apart, so each k-point near a band edge was put on a line of 12 across the zone, at right angles to those planes. As a check, the sums were repeated with lines of half as many, and with a Fourier series that is smoother from one line to the next, each time with other random shifts. That changes the given tables of Seebeck coefficients and conductivities by 1% or less, with a coefficient's size taken as at least 86 μV/K and at most 500.", "The undoped values hang on the gap, and the coefficient above all on the assumption that electrons and holes have the same relaxation time. At 600 K they hold only for a perfect crystal, since a real one's defects can outnumber so few carriers. At 300 K so few carriers cross the gap that they aren't given.", "The highest power factor is sought among the dopings of 10¹⁷ to 10²¹ per cm³ that give the coefficient the carriers' own sign, and leave the Fermi level within 0.5 eV of the gap. At 300 K its coefficient is under 100 μV/K in size, so the carriers' own conduction of heat would leave a poor thermoelectric."]}, "run_times": {"this_property": ["r²SCAN single point, 2 runs (7 atoms): 8 s (75 k-points) and 10 s (243 k-points) on 4 vCPUs (AMD EPYC).", "r²SCAN single point with band energies, 4 runs (7 atoms, 75 k-points): from 8 s (bands at 6 k-points) to 18 s (bands at 55 k-points) on 4 vCPUs (AMD EPYC), summing to 44 s.", "r²SCAN+SOC single point with band energies, 3 runs (7 atoms, 75 k-points): from 18 s (bands at 30 k-points) to 33 s (bands at 48 k-points) on 16 vCPUs (Intel Xeon), summing to 74 s.", "r²SCAN+SOC single point with band energies (7 atoms, 75 k-points, bands at 10 k-points): 24 s on 4 vCPUs (Intel Xeon).", "r²SCAN+SOC single point with band energies (7 atoms, 75 k-points, bands at 109 k-points): 1.8 min on 4 vCPUs (Intel Xeon).", "BoltzTraP2, band interpolation and Boltzmann transport, 3 runs (7 atoms, 16 bands): from 32 s to 42 s (both of those: 215 irreducible k-points) on 4 vCPUs (Intel Xeon), summing to 1.9 min.", "BoltzTraP2, band interpolation and search for valleys (7 atoms, 16 bands, 112 irreducible k-points): 7 s on 4 vCPUs (AMD EPYC).", "Together these used 41 vCPU-minutes."]}}